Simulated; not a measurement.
{"formula": "GaTe", "space_group": "P-6m2", "property": "electric field gradients and quadrupole couplings", "method": {"name": "r²SCAN+rVV10", "program": "dft", "known_error": "In our tests on 74 crystals, 83 quadrupole couplings of various elements lay typically 10% from the measured ones, and within 25% four times in five, though small ones can be far off."}, "notes": ["The gradients are for atoms at rest. Vzz is the tensor's principal value of largest size. A coupling is the size of eQVzz/h, for the isotope's tabulated quadrupole moment Q (Stone, IAEA, INDC(NDS)-0833, 2021). A site's number counts its element's sites in the structure's order.", "Spin–orbit coupling is left out, which can move the gradients at and beside Te. In our tests it moved some heavy elements' by next to nothing, and Bi's in Bi₂Se₃ by over half.", "The remaining notes are on the crystal's structure and ground state.", "Without spin–orbit coupling, a narrow gap in r²SCAN+rVV10 of a compound of Sb, Te, Hg or Tl can be too wide as well as too narrow."], "values": {"sites": {"Ga1": {"Vzz_1e21_V_per_m2": -7.85, "asymmetry": 0.0, "Vzz_axis": "along c (towards a neighbouring Ga)", "isotope": "69Ga", "quadrupole_coupling_size_MHz": 32.4, "highest_NQR_line_MHz": 16.2}, "Ga2": {"Vzz_1e21_V_per_m2": -7.85, "asymmetry": 0.0, "Vzz_axis": "along c (towards a neighbouring Ga)", "isotope": "69Ga", "quadrupole_coupling_size_MHz": 32.5, "highest_NQR_line_MHz": 16.2}, "Te1": {"Vzz_1e21_V_per_m2": -16.9, "asymmetry": 0.0}, "Te2": {"Vzz_1e21_V_per_m2": -16.8, "asymmetry": 0.0}}}, "structure": {"cell": {"a": 4.071, "c": 16.916}, "sites": [["Ga", "2g", 0, 0, 0.0717], ["Ga", "2h", "1/3", "2/3", 0.4283], ["Te", "2g", 0, 0, 0.354], ["Te", "2i", "2/3", "1/3", 0.1461]], "relaxed_in": "r²SCAN+rVV10", "starting_structure": "a calculated one from the Alexandria database"}, "ground_state": {"method": "r²SCAN+rVV10", "program": "dft", "energy_above_hull_meV_per_atom": 0, "magnetic_order": "none"}, "notes_on_the_results": {"notes": ["By Löwdin's projections, Ga1's p orbital along the axis of Vzz holds 0.77 electrons, and the two across it 0.58 each on average; Ga2's p orbital along the axis of Vzz holds 0.77 electrons, and the two across it 0.58 each on average. These counts move charge from anions to cations, so they compare only between sites with like neighbours, and to about 0.03 electron. In our tests an imbalance of under 0.2 electron followed the gradient poorly."]}, "run_times": {"this_property": ["r²SCAN+rVV10 single point with electric field gradients (8 atoms, 243 k-points): 22 s on 4 vCPUs (AMD EPYC).", "r²SCAN+rVV10 single point (8 atoms, 243 k-points): 21 s on 4 vCPUs (AMD EPYC).", "Together these used 2.9 vCPU-minutes."]}}